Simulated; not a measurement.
{"formula": "CuOF2", "space_group": "C2/m", "property": "relaxed structure and formation energy", "method": {"name": "r²SCAN+rVV10", "program": "dft", "known_error": "On layered crystals in our tests, it missed measured formation enthalpies by 0.08 eV per atom and volumes by 1.9% on average; but in 131 F-rich crystals, r²SCAN+rVV10, mostly without a U, made every volume smaller than the measured one, by 6% on average. Its competing phases and elements may have used any of our builds. Put on one zero, their energies agreed within 0.13 meV per atom in nine of ten, but about one magnetic run in fifty ended in another state."}, "notes": ["The hull is built from a list of measured and predicted phases of these elements, in the same method. Most of those were relaxed by a learned potential and then loosely by DFT, which in a few left the potential's cell as it was.", "In our tests the cohesive energies of 22 transition metals missed by 0.4 eV per atom on average, and a compound carries its elements' errors in proportion.", "A label such as F1 counts that element's sites, in the structure's order.", "The formation energy is relative to fcc Cu, O₂ molecules and F₂ molecules.", "Our list of phases has no other structure of this formula, so none was compared.", "Its gap is called direct or indirect in the zone of the magnetic cell, which is twice as large as the crystal's primitive cell and folds its bands.", "Without a U, the gap in r²SCAN+rVV10 of a compound with moments on an open d shell can be several times too narrow.", "r²SCAN+rVV10 can choose the wrong magnetic order, or give one to a crystal that really has none."], "caution": "Some of these results are doubtful; see the notes after them.", "structure": {"cell": {"a": 6.237, "b": 2.897, "c": 11.504, "beta": 106.7}, "sites": [["Cu", "4i", 0.1973, 0, 0.3273], ["O", "4i", 0.0384, 0, 0.9576], ["F", "4i", 0.2127, 0, 0.7562], ["F", "4i", 0.3982, 0, 0.591]], "relaxed_in": "r²SCAN+rVV10", "before_relaxation": {"source": "a calculated one from the Alexandria database", "space_group": "C2/m", "cell": {"a": 8.6, "b": 2.934, "c": 9.716, "beta": 110.6}, "sites": [["Cu", "4i", 0.2051, 0, 0.3276], ["O", "4i", 0.0271, 0, 0.9489], ["F", "4i", 0.2116, 0, 0.7532], ["F", "4i", 0.3862, 0, 0.5935]]}}, "values": {"formation_energy_eV_per_atom": -1.345, "energy_above_hull_meV_per_atom": 63, "cohesive_energy_eV_per_atom": 3.53, "band_gap_eV": 1.29, "gap_is_direct": true, "least_direct_gap_eV": 1.29, "density_g_per_cm3": 3.92, "volume_Å3_per_atom": 12.44, "magnetic_order": "antiferromagnetic", "kind_of_order_is_decided_in_this_method": false, "net_moment_μB_per_formula_unit": 0.0, "dimensions_of_bonding": 2, "is_polar": false, "nearest_neighbours_Å": {"O–O": 1.2, "Cu–F": 1.91}, "neighbours": {"Cu": "6 F (4 at 1.91, 1 at 2.43 and 1 at 2.46 Å) [1 more F at 2.93 Å]", "O": "1 O at 1.20 Å", "F1": "3 Cu (2 at 1.91 and 1 at 2.46 Å, the nearest two 99° apart)", "F2": "3 Cu (2 at 1.91 and 1 at 2.43 Å, the nearest two 98° apart)"}, "shortest_distances_of_other_pairs_Å": {"Cu–Cu": 2.9}, "lowest_mixture_of_other_formulas": [{"formula": "CuF2", "space_group": "P2_1/c", "share_of_atoms": 0.75, "formation_energy_eV_per_atom": -1.855, "structure_is_from": "the Materials Project"}, {"formula": "O2", "space_group": "C2/m", "share_of_atoms": 0.25, "formation_energy_eV_per_atom": -0.068, "structure_is_from": "the Materials Project"}], "energy_above_that_mixture_meV_per_atom": 63}, "notes_on_the_results": {"notes": ["DFT reaches this structure both by itself and after a learned potential has taken the relaxation's first steps. No distortion of lower symmetry was looked for, except any that an order of spins or orbitals brings, so the crystal may be unstable against one.", "The crystal's relaxation moved far from the starting structure.", "Through its 6 F, Cu shares edges with 6 Cu. That count leaves out O.", "The strongest bonds, judged by their lengths, form layers and separate O₂ groups, and the shortest contact between those is F–F at 2.74 Å. That joins two of one kind of part, and not parts of different kinds.", "The magnetic order is undecided, since the lowest states are too close to rank with confidence.", "In its magnetic order, a distortion strains the crystal by up to 0.3% and shifts atoms by up to 0.02 Å, which is averaged out in the structure that is given."]}, "run_times": {"relaxation_and_ground_state": ["The learned potential PET-MAD, first guess at the structure, which DFT may not use (8 atoms): 10 s on 4 vCPUs (Intel Xeon).", "r²SCAN+rVV10 single point, 32 runs: from 10 s (8 atoms, 200 k-points, light settings) to 88 s (16 atoms, 48 k-points, spin-polarised, light settings) on 4 vCPUs, summing to 16 min.", "r²SCAN+rVV10 single point, 23 runs (spin-polarised): from 6 s (8 atoms, 240 k-points, light settings) to 20 s (32 atoms, 60 k-points, light settings) on 16 vCPUs (AMD EPYC), summing to 4.3 min.", "r²SCAN+rVV10 relaxation, 10 runs (spin-polarised): from 7 s (8 atoms, 200 k-points, 2 steps) to 46 s (8 atoms, 480 k-points, 20 steps) on 16 vCPUs (AMD EPYC), summing to 2.9 min.", "r²SCAN+rVV10 single point (8 atoms, 200 k-points, spin-polarised, light settings): 37 s on 4 vCPUs (AMD EPYC).", "r²SCAN+rVV10 single point (8 atoms, 240 k-points, spin-polarised, light settings): 18 s on 16 vCPUs (AMD EPYC).", "r²SCAN+rVV10 single point with band energies, 2 runs (16 atoms, 216 k-points, spin-polarised): 22 s (bands at 47 k-points) and 31 s (bands at 180 k-points) on 16 vCPUs (AMD EPYC).", "Together these used 3.3 vCPU-hours."]}}